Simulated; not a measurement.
{"formula": "Rb2NiF6", "space_group": "Fm-3m", "property": "band gap under pressure", "method": {"name": "r²SCAN+U (U = 2.4 eV on Ni), from cells of slightly less and more volume with the shape and atoms relaxed, at 0 K", "program": "dft", "known_error": "In our tests of r²SCAN on nine mostly stiff crystals without moments, the gap's dE/d ln V was on average 1.0 eV from the measured one and its dE/dP 7 meV per GPa, though a soft crystal's error per GPa can be many times that."}, "notes": ["The remaining notes are on the crystal's structure and ground state.", "In a compound of low-spin Fe, Co or Ni without moments, the gap in r²SCAN+U can be too wide as well as too narrow."], "caution": "Some of these results are doubtful; see the notes after them.", "values": {"gap_slope_with_pressure_meV_per_GPa": -9.5, "gap_slope_with_log_volume_eV": 0.21, "least_direct_gap_slope_with_log_volume_eV": 0.18, "hydrostatic_bulk_modulus_GPa": 22.2}, "structure": {"cell": {"a": 8.408}, "sites": [["Rb", "8c", 0.25, 0.25, 0.25], ["Ni", "4a", 0, 0, 0], ["F", "24e", 0.2117, 0, 0]], "relaxed_in": "r²SCAN+U (U = 2.4 eV on Ni)", "starting_structure": "a measured one from the Crystallography Open Database"}, "ground_state": {"method": "r²SCAN+U", "program": "dft", "energy_above_hull_meV_per_atom": 0, "band_gap_eV": 3.01, "magnetic_order": "none"}, "notes_on_the_results": {"notes": ["With 2% less and more volume (steps of 0.02 in ln V), and the shape and atoms relaxed, the pressure changes by +0.47 and −0.41 GPa, which is a bulk modulus of 22.2 GPa.", "The r²SCAN+U gap changes by −4 meV when squeezed and by +5 meV when stretched, so dE/d ln V is 0.21 eV and dE/dP is −9.5 meV per GPa.", "The least direct gap changes by −3 meV when squeezed and by +4 meV when stretched, so its dE/d ln V is 0.18 eV and its dE/dP is −8.1 meV per GPa.", "A slope of under 1 eV in the volume is within the method's error, so even its sign is unsure."]}, "run_times": {"this_property": ["r²SCAN+U relaxation in a fixed cell, 3 runs (9 atoms, 7×7×7 k-mesh): from 9 s (1 step) to 14 s (3 steps) on 4 vCPUs (AMD EPYC), summing to 36 s.", "r²SCAN+U single point with band energies, 3 runs (9 atoms, 7×7×7 k-mesh, bands at 23 k-points): 9 to 10 s each on 4 vCPUs (AMD EPYC), summing to 28 s.", "Together these used 4.3 vCPU-minutes."]}}